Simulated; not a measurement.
{"formula": "V4O3F9", "space_group": "P1", "property": "Bader charges", "method": {"name": "r²SCAN+U (U = 1 eV on V), with Bader's analysis of the density", "program": "our DFT code", "known_error": "In our tests on over 100 crystals, our DFT code's and VASP's mean charges of an element differed by 0.01 e in the median, and by about 0.3 e at most, in perchlorates, where our DFT code's match a calculation with all the electrons."}, "notes": ["Sites are numbered by element in the order of the structure's list, and are given only where an element's atoms differ by 0.05 e or more.", "A Bader charge is not an oxidation state: in a salt it's usually smaller, and in an alloy it also counts how the atoms share the space.", "Our own script averages the atoms' charges, and gives any maximum of the density on a bond between two like atoms of a non-metal or metalloid to those atoms.", "The remaining notes are on the crystal's structure and ground state.", "In our tests on five chlorides and bromides, the gap in r²SCAN with a U was up to 1.5 eV too narrow. We have tested no fluoride, whose gap may be several eV too narrow.", "r²SCAN+U can choose the wrong magnetic order, or give one to a crystal that really has none."], "caution": "The crystal's structure or ground state is in some doubt; see the notes after the results.", "values": {"mean_charges_e": {"V": 2.28, "O": -0.89, "F": -0.71}, "charges_of_unlike_sites_e": {"V1": 2.28, "V2": 2.3, "V3": 2.32, "V4": 2.32, "V5": 2.31, "V6": 2.29, "V7": 2.2, "V8": 2.19}, "mean_basin_volumes_Å3": {"V": 7.1, "O": 14.7, "F": 13.9}}, "structure": {"cell": {"a": 5.123, "b": 5.282, "c": 17.053, "alpha": 88.71, "beta": 81.69, "gamma": 61.14}, "sites": [["V", "1a", 0, 0, 0], ["V", "1a", 0.01, 0.5384, 0.495], ["V", "1a", 0.2757, 0.8837, 0.6299], ["V", "1a", 0.3136, 0.3588, 0.1233], ["V", "1a", 0.5011, 0.2707, 0.7432], ["V", "1a", 0.5595, 0.7273, 0.2544], ["V", "1a", 0.77, 0.6521, 0.8756], ["V", "1a", 0.7842, 0.1328, 0.3747], ["O", "1a", 0.3091, 0.6154, 0.6867], ["O", "1a", 0.3539, 0.0924, 0.7056], ["O", "1a", 0.6739, 0.1828, 0.086], ["O", "1a", 0.7313, 0.4636, 0.3116], ["O", "1a", 0.8396, 0.8017, 0.4372], ["O", "1a", 0.8671, 0.8181, 0.9584], ["F", "1a", 0.1808, 0.2259, 0.0412], ["F", "1a", 0.1963, 0.4373, 0.8361], ["F", "1a", 0.2059, 0.9387, 0.336], ["F", "1a", 0.2205, 0.716, 0.5369], ["F", "1a", 0.2396, 0.2009, 0.5596], ["F", "1a", 0.2422, 0.7055, 0.0657], ["F", "1a", 0.3083, 0.0659, 0.1905], ["F", "1a", 0.3434, 0.5531, 0.2136], ["F", "1a", 0.3504, 0.8703, 0.9141], ["F", "1a", 0.3621, 0.3257, 0.4135], ["F", "1a", 0.6904, 0.4716, 0.7881], ["F", "1a", 0.7059, 0.6944, 0.5877], ["F", "1a", 0.7129, 0.9768, 0.2846], ["F", "1a", 0.744, 0.9584, 0.8084], ["F", "1a", 0.7986, 0.341, 0.9388], ["F", "1a", 0.8469, 0.1279, 0.6589], ["F", "1a", 0.8484, 0.2951, 0.4645], ["F", "1a", 0.8621, 0.592, 0.1622]], "relaxed_in": "r²SCAN+U (U = 1 eV on V)", "starting_structure": "a calculated one from the Materials Project"}, "ground_state": {"method": "r²SCAN+U", "program": "our DFT code", "energy_above_hull_meV_per_atom": 3, "magnetic_order": "ferromagnetic", "kind_of_order_is_decided_in_this_method": false}, "notes_on_the_results": {"notes": ["The remaining notes are on the crystal's structure and ground state.", "The magnetic order is undecided, since the lowest states are too close to rank with confidence."]}, "run_times": {"this_property": ["Our DFT code, r²SCAN+U single point with Bader charges (32 atoms, 112 k-points, spin-polarised): 4.1 min on 16 vCPUs (Intel Xeon)."]}}